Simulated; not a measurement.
{"formula": "WCrPt6", "space_group": "P4/mmm", "property": "relaxed structure and formation energy", "method": {"name": "r²SCAN", "program": "our DFT code", "known_error": "On magnetic metals in our tests, it missed measured formation enthalpies by 0.08 eV per atom and volumes by 2% on average. Its competing phases and elements may have used any of our builds. Put on one zero, their energies agreed within 0.13 meV per atom in nine of ten, but about one magnetic run in fifty ended in another state."}, "notes": ["A learned potential took the relaxation's first steps, and DFT finished it. No distortion of lower symmetry was looked for, except any that an order of spins or orbitals brings, so the crystal may be unstable against one.", "The values with spin–orbit coupling rest on a further run, with no atom moved and the spins started along c. All the others leave it out. In our tests on six compounds, our DFT code and VASP differed by 0.01 eV per atom on average in the coupling's effect on the formation energy.", "The hull is built from a list of measured and predicted phases of these elements, in the same method. Most of those were relaxed by a learned potential and then loosely by DFT, which in a few left the potential's cell as it was.", "In our tests the cohesive energies of 22 transition metals missed by 0.4 eV per atom on average, and a compound carries its elements' errors in proportion.", "The states at the Fermi level are averaged over about 0.1 eV.", "A label such as Pt1 counts that element's sites, in the structure's order.", "The formation energy is relative to bcc W, antiferromagnetic bcc Cr and fcc Pt.", "Our list of phases has no other structure of this formula, so none was compared.", "r²SCAN puts the magnetic metals Cr, Fe and Co too low in energy beside many of their compounds, so one that has been made can seem unstable, most of all where that element is among its competing phases. In our tests, the formation energies of CoSb, Co₂P, Zr₂Co, HfCo₂, FeGe, FeSi and Cr₃Si lay about 0.1 to 0.2 eV per atom above measured ones, but those of Pt's alloys with Cr or Fe (CrPt₃, FePt, FePt₃ and Fe₃Pt) lay about as far below.", "r²SCAN can give a metal moments that are too large, or that the real one lacks, and can choose the wrong order."], "structure": {"cell": {"a": 3.929, "c": 7.852}, "sites": [["W", "1a", 0, 0, 0], ["Cr", "1b", 0, 0, 0.5], ["Pt", "1c", 0.5, 0.5, 0], ["Pt", "1d", 0.5, 0.5, 0.5], ["Pt", "4i", 0, 0.5, 0.2439]], "relaxed_in": "r²SCAN", "before_relaxation": {"source": "a calculated one from the Alexandria database", "space_group": "P4/mmm", "cell": {"a": 3.955, "c": 7.899}, "sites": [["W", "1a", 0, 0, 0], ["Cr", "1b", 0, 0, 0.5], ["Pt", "1c", 0.5, 0.5, 0], ["Pt", "1d", 0.5, 0.5, 0.5], ["Pt", "4i", 0, 0.5, 0.2453]]}}, "values": {"formation_energy_eV_per_atom": -0.293, "energy_above_hull_meV_per_atom": 34, "cohesive_energy_eV_per_atom": 5.99, "band_gap_eV": 0.0, "states_at_fermi_level_per_eV_per_atom": 0.62, "unenhanced_sommerfeld_coefficient_mJ_per_K2_per_mol_of_atoms": 1.46, "density_g_per_cm3": 19.27, "volume_Å3_per_atom": 15.15, "magnetic_order": "ferromagnetic", "kind_of_order_is_decided_in_this_method": true, "net_moment_μB_per_formula_unit": 4.38, "formation_energy_with_spin_orbit_eV_per_atom": -0.274, "band_gap_with_spin_orbit_eV": 0.0, "states_at_fermi_level_with_spin_orbit_per_eV_per_atom": 0.63, "dimensions_of_bonding": 3, "is_polar": false, "nearest_neighbours_Å": {"Pt–Pt": 2.74, "W–Pt": 2.74, "Cr–Pt": 2.78}, "neighbours": {"W": "12 Pt (8 at 2.74 and 4 at 2.78 Å) [cuboctahedron]", "Cr": "12 Pt (4 at 2.78 and 8 at 2.81 Å) [cuboctahedron]", "Pt1": "8 Pt at 2.74 Å and 4 W at 2.78 Å [cuboctahedron]", "Pt2": "4 Cr at 2.78 Å and 8 Pt at 2.81 Å [cuboctahedron]", "Pt3": "2 W at 2.74 Å, 8 Pt (2 at 2.74, 4 at 2.78 and 2 at 2.81 Å) and 2 Cr at 2.81 Å [cuboctahedron]"}, "shortest_distances_of_other_pairs_Å": {"W–Cr": 3.93, "W–W": 3.93, "Cr–Cr": 3.93}, "lowest_mixture_of_other_formulas": [{"formula": "WPt4", "space_group": "I4/m", "share_of_atoms": 0.625, "formation_energy_eV_per_atom": -0.276, "structure_is_by_analogy": true}, {"formula": "CrPt2", "space_group": "I4/mmm", "share_of_atoms": 0.375, "formation_energy_eV_per_atom": -0.413, "structure_is_from": "our own calculations"}], "energy_above_that_mixture_meV_per_atom": 34}, "run_times": {"relaxation_and_ground_state": ["The learned potential PET-OMat, first guess at the structure, which DFT may not use (8 atoms): 12 s on 4 vCPUs (AMD EPYC).", "Our DFT code, r²SCAN single point, 10 runs (spin-polarised): from 12 s (8 atoms, 64 k-points) to 46 s (16 atoms, 192 k-points, light settings) on 4 vCPUs (AMD EPYC), summing to 4.1 min.", "Our DFT code, r²SCAN single point, 5 runs (spin-polarised): from 8 s (16 atoms, 200 k-points, light settings) to 22 s (16 atoms, 392 k-points) on 16 vCPUs (AMD EPYC), summing to 83 s.", "Our DFT code, r²SCAN relaxation, 3 runs (spin-polarised, 4 steps): from 8 s (8 atoms, 294 k-points) to 33 s (16 atoms, 392 k-points) on 16 vCPUs (AMD EPYC), summing to 57 s.", "Our DFT code, r²SCAN single point with band energies (8 atoms, 784 k-points, bands at 186 k-points, spin-polarised): 18 s on 16 vCPUs (AMD EPYC).", "Our DFT code, r²SCAN single point with density of states (8 atoms, 144 k-points, 1,152-point k-mesh for the density of states, spin-polarised): 23 s on 4 vCPUs (AMD EPYC).", "Our DFT code, r²SCAN+SOC single point with density of states (8 atoms, 144 k-points, 1,152-point k-mesh for the density of states): 23 s on 16 vCPUs (AMD EPYC).", "Together these used 67 vCPU-minutes."]}}